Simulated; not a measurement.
{"subject": "A step of wet etching: the Si–N bond of Si(CH₃)₃–NHSiH₃, attacked in water by H₂F₃⁻, with 3 further water molecules", "context": "The cluster is a free molecule that stands for one site of SiCN, with no lattice to hold it. The etchant is met in concentrated HF. Clusters and etchants are crossed systematically, so this needn't be a workable etch, and one step's rate isn't a film's etch rate.", "cluster_smiles": "C[Si:1](C)(C)[NH:2][SiH3]", "etchant_smiles": "[F-:3].F.F", "numbered_atoms": "1 is the centre, 2 leaves it, and 3 or an atom like it attacks. Protons on N, O, S and halogens are free to move, so the names are of the starting forms.", "total_charge": -1, "method": {"search": "A learned potential (OrbMol-v2), with a correction for the solvent that we fitted to DFT, searched at random for the complexes, intermediates and saddles, with protons passing directly or by way of the other molecules. It kept only paths on which the named etchant breaks the named bond, though a water may bind the centre too, and which leave the cluster's other bonds whole. So an attack by another of the molecules, on another bond or on a capping group may be faster. Most of that search ran on a quicker network that we taught to copy the potential, which then refined the lowest. All structures are closed shells, so no path by way of radicals, or of the solid's own electrons and holes, was searched.", "structures_and_vibrations": "B3LYP-D4 in PySCF, in a C-PCM continuum of water with SMD's radii (but at least 2 Å for metals), then converged the lowest candidates, followed each saddle downhill to both its ends by relaxations in short steps, and gave the vibrations, by differences of its forces. Its basis is def2-SVP on H to F, and def2-TZVP on heavier atoms without the main groups' f functions, with diffuse functions on N, chalcogens and halogens. Every structure, vibration and energy here is from DFT or beyond. ", "energies": "Final energies are single points by PySCF, in the def2-TZVPD basis with density fitting, in SMD's continuum of water at 25 °C, with SMD18's radii for Br and I and at least 2 Å for each metal. Elements past Kr have def2's scalar-relativistic core potentials, and there is no other relativity, no spin–orbit coupling and no counterpoise correction. The second continuum is C-PCM, with 1.2 times the van der Waals radii (1.32 Å for H, and at least 2.4 Å for metals) and no surface tensions. The values in a vacuum are on the same structures. There most ions with two or more negative charges don't bind their last electrons, which only the basis holds in. CCSD(T) is a composite estimate of its basis limit in a vacuum, with ωB97M-V's solvation energy added: Hartree–Fock in quadruple zeta, MP2's correlation extrapolated from triple and quadruple zeta (both by PySCF), and Psi4's DLPNO-CCSD(T) less its local MP2 in triple zeta, with its normal cut-offs, but for a tight one on pairs and looser ones on triples. The bases are jun-cc-pV(n+d)Z for H, B to F and Al to Cl, cc-pwCVnZ for the d block, and aug-cc-pwCVnZ less its highest diffuse shell for the heavier p block, with core potentials from Cu on. The d block's outer cores and the heavier p block's d shells are correlated, and other cores are frozen. On 14 small reactions of ours, the local approximation was 0.014 eV (0.6% of their mean size) from canonical CCSD(T) on average, and at most 0.04 eV (3%), and bound every complex a little too weakly.", "charges_and_bond_orders": "Charges, Wiberg's bond orders (both in intrinsic atomic orbitals) and frontier levels are ωB97M-V's in SMD. Atoms are numbered by their lines in that point's own structure, and angles are in degrees.", "free_energies": "A free energy adds to each method's energy the zero-point and thermal terms of a rigid rotor and harmonic oscillator, with Grimme's free-rotor entropy for soft modes, at 1 mol/L. Each state is the lowest arrangement that was found for it, with no symmetry number or entropy of conformers, so values are for one bond. Changes of conformer and of hydrogen bonds, the moves of protons away from an intermediate's centre or within the reactants' and products' complexes, and a metal's uptake of water are all taken to be fast.", "barriers_and_rates": "The barrier is the largest rise in free energy along the path, from the separate reactants, their complex, or any intermediate that is reached before that rise's top. B3LYP-D4, with estimated thermal terms, judges which minima off the path are so reached. But where such a minimum seemed deep enough to raise the barrier, and its way in lay within about 30 kJ/mol of that top, ωB97M-V at 25 °C settles it for all methods. Every method's barrier is along the path that is lowest by ωB97M-V, which needn't be its own lowest. Rates are Eyring's, with no tunnelling or recrossing. The continuum is that of pure water at 25 °C at every temperature, which is a rough stand-in for a hot or concentrated bath, and its own entropy is counted in the energy. Bringing molecules together costs a gas's entropy here, so a barrier from the separate reactants probably grows too fast with temperature, by roughly 15 kJ/mol in 100 K, and these rates give no reliable activation energy."}, "known_errors": "These calculations missed their check against measurements, in every method. On 31 measured rates of molecules in water, ωB97M-V's barriers are 13 kJ/mol (17%) off on average, which is over a hundredfold in rate. It orders 49 of 53 clearly different pairs of molecules' rates rightly, but its differences are about as far off as the measured ones are large. Against 19 etch rates of Si, Ge and their compounds, each taken as one site's barrier, it's 27 kJ/mol (30%) off, and orders only 16 of 21 clear pairs rightly, so it doesn't predict selectivities. Its 22 activation energies are 30 kJ/mol (51%) too low on average. No molecule tested an oxidation, fluoride's attack on Si, or any bond of Si or Ge but Si–O, and nothing tested HfO₂, ZrO₂, a low-k film or any III–V compound but AlN. For Si–N bonds, ωB97M-V's barriers are 38 kJ/mol (40%) too low on average against six etch rates of silicon nitride, and they wrongly make it faster than silica in dilute HF. In our own tests, three new searches in place of the one, with an earlier and less thorough way of following them up, moved 102 barriers by 4 kJ/mol (6%) on average, 13 of them by over 10, and by at most 26. Converging and vibrating the structures again in a triple-zeta basis on every atom moved 21 smaller cases' barriers by 1.2 kJ/mol (1.4%) on average, and by at most 4. The forces leave out the grid's response. Adding it, on a finer grid, moved 34 structures' free energies by 0.3 kJ/mol on average (0.4% of a typical barrier), and by at most 3.", "separate_reactants": {"about": "The zero of every level is the cluster alone at 1 mol/L, and the etchant together with its waters at 1 mol/L, each in the continuum.", "cluster": {"centre": "Si2", "centre's_charge": 1.53, "centre's_neighbours": [{"atoms": "Si2–N5", "group": "NH(Si), which leaves", "length_ang": 1.749, "bond_order": 0.78, "charge": -1.18, "hydrogen_bonds_accepted": 0}, {"atoms": "Si2–C1", "group": "CH₃", "length_ang": 1.871, "bond_order": 0.82, "charge": -0.91, "angle_from_the_leaving_atom": 110}, {"atoms": "Si2–C3", "group": "CH₃", "length_ang": 1.872, "bond_order": 0.82, "charge": -0.91, "angle_from_the_leaving_atom": 110}, {"atoms": "Si2–C4", "group": "CH₃", "length_ang": 1.87, "bond_order": 0.84, "charge": -0.91, "angle_from_the_leaving_atom": 107}], "highest_filled_eV": -9.234, "lowest_empty_eV": 1.017}, "etchant_with_its_waters": {"molecules": "HF₂⁻ + HF + 3 H₂O", "highest_filled_eV": -11.493}}, "mechanism": "direct: no adduct of the new group was found to lie on the path", "lowest_path_found": [{"point": "the reactants' complex", "molecules": "Si₂C₃H₁₄N⁺ + HF₂⁻ + F⁻ + 3 H₂O", "free_energy_at_25_C_kJ_per_mol": {"ωB97M-V": 17.3, "PBE0-D3(BJ)": 19.2, "r²SCAN-D4": 13.8, "LC-ωPBE-D3(BJ)": 17.1, "ωB97M-V in C-PCM": 42.5}, "energy_without_thermal_terms_by_ωB97M-V_kJ_per_mol": -47.6, "centre": "Si2", "centre's_charge": 1.5, "centre's_neighbours": [{"atoms": "Si2–N5", "group": "NH₂(Si), which leaves", "length_ang": 1.848, "bond_order": 0.61, "charge": -0.97, "hydrogen_bonds_accepted": 0}, {"atoms": "Si2–C1", "group": "CH₃", "length_ang": 1.857, "bond_order": 0.87, "charge": -0.9, "angle_from_the_leaving_atom": 106}, {"atoms": "Si2–C3", "group": "CH₃", "length_ang": 1.854, "bond_order": 0.88, "charge": -0.89, "angle_from_the_leaving_atom": 105}, {"atoms": "Si2–C4", "group": "CH₃", "length_ang": 1.856, "bond_order": 0.88, "charge": -0.9, "angle_from_the_leaving_atom": 105}]}, {"point": "saddle 1", "what": "Between the two ends of its descents, Si2–F7 forms, Si2–N5 breaks and H26 moves from F8 to F9.", "unstable_mode_per_cm": "85i", "that_mode_mostly_changes": ["Si2–F7"], "free_energy_at_25_C_kJ_per_mol": {"ωB97M-V": 52.2, "PBE0-D3(BJ)": 61.1, "r²SCAN-D4": 54.2, "LC-ωPBE-D3(BJ)": 54.7, "ωB97M-V in C-PCM": 75.1}, "energy_without_thermal_terms_by_ωB97M-V_kJ_per_mol": -9.1, "centre": "Si2", "centre's_charge": 1.48, "centre's_neighbours": [{"atoms": "Si2–N5", "group": "NH₂(Si), which leaves", "length_ang": 1.921, "bond_order": 0.54, "charge": -0.94, "hydrogen_bonds_accepted": 0}, {"atoms": "Si2–C1", "group": "CH₃", "length_ang": 1.862, "bond_order": 0.88, "charge": -0.88, "angle_from_the_leaving_atom": 98}, {"atoms": "Si2–C3", "group": "CH₃", "length_ang": 1.862, "bond_order": 0.88, "charge": -0.89, "angle_from_the_leaving_atom": 99}, {"atoms": "Si2–C4", "group": "CH₃", "length_ang": 1.86, "bond_order": 0.88, "charge": -0.88, "angle_from_the_leaving_atom": 98}, {"atoms": "Si2–F7", "group": "F", "length_ang": 2.633, "bond_order": 0.09, "charge": -0.71, "hydrogen_bonds_accepted": 2, "angle_from_the_leaving_atom": 179}], "other_changing_bonds": [{"atoms": "F8–H26", "length_ang": 1.1, "bond_order": 0.45}, {"atoms": "F9–H26", "length_ang": 1.187, "bond_order": 0.37}]}, {"point": "the products' complex", "molecules": "SiC₃H₉F + SiH₆N⁺ + 2 F⁻ + 3 H₂O", "free_energy_at_25_C_kJ_per_mol": {"ωB97M-V": -8.7, "PBE0-D3(BJ)": -2.0, "r²SCAN-D4": -14.2, "LC-ωPBE-D3(BJ)": -1.7, "ωB97M-V in C-PCM": 12.4}, "energy_without_thermal_terms_by_ωB97M-V_kJ_per_mol": -80.9, "centre": "Si2", "centre's_charge": 1.65, "centre's_neighbours": [{"atoms": "Si2–N5", "group": "NH₃(Si), which leaves", "length_ang": 3.973, "bond_order": 0, "charge": -0.82, "hydrogen_bonds_accepted": 0}, {"atoms": "Si2–C1", "group": "CH₃", "length_ang": 1.855, "bond_order": 0.85, "charge": -0.92}, {"atoms": "Si2–C3", "group": "CH₃", "length_ang": 1.855, "bond_order": 0.84, "charge": -0.92}, {"atoms": "Si2–C4", "group": "CH₃", "length_ang": 1.855, "bond_order": 0.84, "charge": -0.92}, {"atoms": "Si2–F7", "group": "F", "length_ang": 1.665, "bond_order": 0.58, "charge": -0.59, "hydrogen_bonds_accepted": 1}]}], "barrier": {"at_25_C_kJ_per_mol": {"ωB97M-V": 52.2, "PBE0-D3(BJ)": 61.1, "r²SCAN-D4": 54.2, "LC-ωPBE-D3(BJ)": 54.7, "ωB97M-V in C-PCM": 75.1}, "range_over_the_methods_kJ_per_mol": 22.9, "that_range_as_percent_of_ωB97M-V's_barrier": 44, "by_ωB97M-V_it_runs": "from the separate reactants to saddle 1", "its_parts_by_ωB97M-V_kJ_per_mol": {"energy_in_a_vacuum": 61.0, "the_continuum": -70.1, "zero_point_energy": 10.0, "thermal_enthalpy": 3.2, "minus_T_times_entropy": 48.0}, "the_same_rise_by_the_structures'_B3LYP-D4_kJ_per_mol": 61.2}, "rates": [{"celsius": 25, "barrier_by_ωB97M-V_kJ_per_mol": 52.2, "log10_of_the_rate_per_second_with_1_mol_per_L_of_etchant": {"ωB97M-V": 3.7, "PBE0-D3(BJ)": 2.1, "r²SCAN-D4": 3.3, "LC-ωPBE-D3(BJ)": 3.2, "ωB97M-V in C-PCM": -0.4}, "log10_of_the_dilute_rate_constant_from_the_separate_reactants_by_ωB97M-V_L_per_mol_s": 3.7}, {"celsius": 80, "barrier_by_ωB97M-V_kJ_per_mol": 62.0, "log10_of_the_rate_per_second_with_1_mol_per_L_of_etchant": {"ωB97M-V": 3.7, "PBE0-D3(BJ)": 2.4, "r²SCAN-D4": 3.4, "LC-ωPBE-D3(BJ)": 3.3, "ωB97M-V in C-PCM": 0.3}}], "net_reaction": {"about": "That bond's reaction with the neutral reagent, between separate molecules in the continuum with no explicit water, each at 1 mol/L but for water, which is pure. Against eight measured equilibria, ωB97M-V's net reactions are 28 kJ/mol (109%) too favourable for the four in which HF replaces a borate's OH, and 6 (47%) off on average for the rest. Against the NBS tables (Wagman et al., J. Phys. Chem. Ref. Data 11, Suppl. 2, 1982), ωB97M-V in SMD hydrates a lone HF 14 kJ/mol (43%) too weakly, and a water 4 kJ/mol (16%) too strongly, which by itself makes the side with HF too high.", "smiles": "C[Si](C)(C)N[SiH3] + F >> C[Si](C)(C)F + N[SiH3]", "free_energy_at_25_C_kJ_per_mol": {"ωB97M-V": -83.9, "PBE0-D3(BJ)": -78.3, "r²SCAN-D4": -87.9, "LC-ωPBE-D3(BJ)": -78.2, "CCSD(T)": -80.8, "ωB97M-V in C-PCM": -85.0}, "energy_without_thermal_terms_by_ωB97M-V_kJ_per_mol": -78.6}, "starts_in_the_search": 10486, "series": ["Si–NHSiH₃, with NH₂ or CH₃ on the centre, in which what changes is the number of CH₃ groups on the centre", "Si(CH₃)₃–NHSiH₃ with each etchant"], "structures_ang": {"the separate cluster": ["C 1.220 1.126 -1.463", "Si 0.318 -0.114 -0.391", "C 1.239 -1.742 -0.429", "C -1.441 -0.344 -0.982", "N 0.229 0.483 1.251", "Si -1.137 0.736 2.265", "H 2.236 1.312 -1.075", "H 1.318 0.758 -2.498", "H 0.686 2.090 -1.490", "H 1.328 -2.123 -1.461", "H 2.259 -1.625 -0.025", "H 0.721 -2.505 0.175", "H -1.993 -1.062 -0.353", "H -1.440 -0.737 -2.013", "H -1.998 0.608 -0.987", "H 1.128 0.674 1.697", "H -2.109 1.698 1.678", "H -1.903 -0.513 2.536", "H -0.661 1.278 3.564"], "the reactants' complex": ["C 0.267 1.110 2.641", "Si -0.076 -0.402 1.619", "C -1.873 -0.608 1.208", "C 0.686 -1.943 2.319", "N 0.770 -0.124 0.001", "Si 2.465 0.507 -0.035", "F -0.610 1.550 -1.504", "F -0.101 -1.823 -3.460", "F 0.799 -2.457 -1.458", "O 0.825 0.796 -3.652", "O -2.249 -0.349 -2.480", "O -1.810 3.196 0.144", "H 1.337 1.217 2.878", "H -0.072 2.023 2.128", "H -0.280 1.032 3.596", "H -2.290 0.313 0.773", "H -2.436 -0.841 2.127", "H -2.025 -1.432 0.494", "H 0.222 -2.175 3.292", "H 1.769 -1.823 2.478", "H 0.524 -2.803 1.650", "H 0.179 0.547 -0.585", "H 2.383 1.959 0.210", "H 3.222 -0.178 1.032", "H 3.016 0.203 -1.368", "H 0.363 -2.165 -2.447", "H 0.747 -1.026 -0.535", "H 0.320 1.158 -2.888", "H 0.558 -0.146 -3.670", "H -1.713 0.383 -2.094", "H -1.571 -0.935 -2.874", "H -1.355 2.567 -0.475", "H -1.995 2.667 0.933"], "saddle 1": ["C 0.355 -0.805 0.968", "Si 0.227 -0.081 -0.743", "C 1.477 -0.584 -2.028", "C -0.506 1.618 -0.937", "N -1.282 -1.097 -1.360", "Si -1.281 -2.905 -1.294", "F 2.297 1.286 0.141", "F -3.150 1.247 1.711", "F -3.401 -0.416 0.161", "O -0.946 1.735 3.265", "O 1.262 2.758 1.932", "O 3.896 -0.638 0.711", "H -0.644 -0.887 1.424", "H 0.797 -1.814 0.928", "H 0.983 -0.184 1.616", "H 2.304 0.136 -2.066", "H 1.895 -1.579 -1.807", "H 1.001 -0.628 -3.022", "H -1.287 1.791 -0.182", "H 0.262 2.394 -0.833", "H -0.968 1.712 -1.934", "H -1.477 -0.796 -2.325", "H -0.012 -3.380 -1.878", "H -1.403 -3.277 0.127", "H -2.442 -3.373 -2.079", "H -3.263 0.446 0.965", "H -2.119 -0.774 -0.804", "H -1.680 1.559 2.641", "H -0.200 2.077 2.720", "H 1.040 3.592 1.492", "H 1.670 2.181 1.210", "H 3.260 0.107 0.495", "H 3.335 -1.422 0.785"], "the products' complex": ["C -0.889 -1.821 -3.879", "Si -0.783 -0.926 -2.257", "C 0.170 0.663 -2.362", "C -2.431 -0.726 -1.428", "N 0.846 -0.820 1.366", "Si 1.721 -1.859 2.554", "F 0.106 -1.912 -1.253", "F -1.279 0.167 2.437", "F 0.972 3.262 1.671", "O -1.366 2.306 0.818", "O 2.372 1.412 0.629", "O 0.313 1.838 3.823", "H -1.387 -2.798 -3.762", "H -1.474 -1.224 -4.598", "H 0.112 -1.987 -4.309", "H -0.345 1.367 -3.037", "H 1.186 0.493 -2.754", "H 0.249 1.138 -1.371", "H -2.951 -1.694 -1.338", "H -3.069 -0.048 -2.017", "H -2.315 -0.296 -0.420", "H 0.597 -1.325 0.501", "H 2.934 -2.372 1.886", "H 2.048 -0.994 3.703", "H 0.799 -2.951 2.927", "H 1.422 0.012 1.069", "H -0.072 -0.427 1.787", "H -1.412 1.499 1.385", "H -0.510 2.723 1.089", "H 2.308 1.510 -0.333", "H 1.836 2.179 1.010", "H -0.306 1.199 3.396", "H 0.599 2.411 3.068"]}, "run_times": ["search by a learned potential (OrbMol-v2) plus a model of solvation (33 atoms): 835 s on 32 vCPUs (AMD EPYC).", "convergence of saddles, with the descents to their ends, by B3LYP-D4 in C-PCM water, in PySCF, 3 runs (33 atoms): 1,022 to 2,260 s each on 8 vCPUs (AMD EPYC, Intel Xeon).", "relaxation of the lowest candidates by B3LYP-D4 in C-PCM water, in PySCF, 2 runs (33 atoms): 767 to 781 s each on 8 vCPUs (AMD EPYC).", "vibrations by B3LYP-D4 in C-PCM water, in PySCF, 3 runs (33 atoms): 786 to 1,263 s each on 32 vCPUs (AMD EPYC, Intel Xeon).", "def2-TZVPD single points in PySCF, in four functionals in SMD water, and in ωB97M-V also in C-PCM and a vacuum, 4 runs (33 atoms): 527 to 785 s each on 8 vCPUs (AMD EPYC).", "search by a learned potential (OrbMol-v2) plus a model of solvation, 3 runs (14 to 19 atoms): 19 to 416 s each on 16 vCPUs (AMD EPYC, Intel Xeon).", "relaxation of the lowest candidates by B3LYP-D4 in C-PCM water, in PySCF, 5 runs (2 to 19 atoms): 12 to 205 s each on 4 vCPUs (AMD EPYC).", "vibrations by B3LYP-D4 in C-PCM water, in PySCF (19 atoms): 231 s on 16 vCPUs (AMD EPYC).", "vibrations by B3LYP-D4 in C-PCM water, in PySCF, 4 runs (2 to 14 atoms): 7 to 202 s each on 4 vCPUs (AMD EPYC).", "search by a learned potential (OrbMol-v2) plus a model of solvation, 2 runs (2 to 7 atoms): 11 to 22 s each on 4 vCPUs (AMD EPYC).", "def2-TZVPD single points in PySCF, in four functionals in SMD water, and in ωB97M-V also in C-PCM and a vacuum, 5 runs (2 to 19 atoms): 11 to 249 s each on 4 vCPUs (AMD EPYC)."]}